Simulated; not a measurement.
{"formula": "Ca3Ag2In", "space_group": "P4/mmm", "property": "Bader charges", "method": {"name": "r²SCAN, with Bader's analysis of the density", "program": "our DFT code", "known_error": "In our tests on over 100 crystals, our DFT code's and VASP's mean charges of an element differed by 0.01 e in the median, and by about 0.3 e at most, in perchlorates, where our DFT code's match a calculation with all the electrons."}, "notes": ["A Bader charge is not an oxidation state: in a salt it's usually smaller, and in an alloy it also counts how the atoms share the space.", "Our own script averages the atoms' charges, and gives any maximum of the density on a bond between two like atoms of a non-metal or metalloid to those atoms.", "Electrons between the atoms, as in an electride, count as an atom's unless the density has a maximum there."], "values": {"mean_charges_e": {"Ca": 1.33, "Ag": -1.32, "In": -1.34}, "mean_basin_volumes_Å3": {"Ca": 15.3, "Ag": 35.1, "In": 40.6}}, "structure": {"cell": {"a": 3.654, "c": 11.728}, "sites": [["Ca", "1a", 0, 0, 0], ["Ca", "2g", 0, 0, 0.3208], ["Ag", "2h", 0.5, 0.5, 0.1615], ["In", "1d", 0.5, 0.5, 0.5]], "relaxed_in": "r²SCAN", "starting_structure": "a calculated one from the Alexandria database"}, "ground_state": {"method": "r²SCAN", "program": "our DFT code", "energy_above_hull_meV_per_atom": 22, "magnetic_order": "none"}, "run_times": {"this_property": ["Our DFT code, r²SCAN single point with Bader charges (6 atoms, 588 k-points): 21 s on 4 vCPUs (Intel Xeon)."]}}